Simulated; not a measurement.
{"formula": "Cs3AgMn2Br9", "space_group": "P-3m1", "property": "relaxed structure and formation energy", "method": {"name": "r²SCAN+U+rVV10 (U = 1.7 eV on Mn)", "program": "dft", "known_error": "On oxides and halides with a U in our tests, it missed measured formation enthalpies by 0.03 eV per atom and volumes by 2% on average. Its competing phases and elements may have used any of our builds. Put on one zero, their energies agreed within 0.13 meV per atom in nine of ten, but about one magnetic run in fifty ended in another state."}, "notes": ["A learned potential took the relaxation's first steps, and DFT finished it. No distortion of lower symmetry was looked for, except any that an order of spins or orbitals brings, so the crystal may be unstable against one.", "The hull is built from a list of measured and predicted phases of these elements, in the same method. Most of those were relaxed by a learned potential and then loosely by DFT, which in a few left the potential's cell as it was.", "The energies of the metals with a U, and of O₂, F₂ and Cl₂, each have a shift that is fitted to measured formation enthalpies.", "The states at the Fermi level are averaged over about 0.1 eV.", "A label such as Cs1 counts that element's sites, in the structure's order.", "The formation energy is relative to bcc Cs, fcc Ag, Mn's fitted energy and solid Br₂.", "Our list of phases has no other structure of this formula, so none was compared.", "r²SCAN+U+rVV10 can choose the wrong magnetic order, or give one to a crystal that really has none."], "caution": "Some of these results are doubtful; see the notes after them.", "structure": {"cell": {"a": 7.582, "c": 9.299}, "sites": [["Cs", "1a", 0, 0, 0], ["Cs", "2d", "1/3", "2/3", 0.3368], ["Ag", "1b", 0, 0, 0.5], ["Mn", "2d", "1/3", "2/3", 0.8319], ["Br", "3e", 0.5, 0, 0], ["Br", "6i", 0.1701, 0.8299, 0.6727]], "relaxed_in": "r²SCAN+U+rVV10 (U = 1.7 eV on Mn)", "before_relaxation": {"source": "a calculated one from the Alexandria database", "space_group": "P-3m1", "cell": {"a": 7.683, "c": 9.455}, "sites": [["Cs", "1a", 0, 0, 0], ["Cs", "2d", "1/3", "2/3", 0.3378], ["Ag", "1b", 0, 0, 0.5], ["Mn", "2d", "1/3", "2/3", 0.8316], ["Br", "3e", 0.5, 0, 0], ["Br", "6i", 0.1726, 0.8274, 0.6785]]}}, "values": {"formation_energy_eV_per_atom": -1.444, "energy_above_hull_meV_per_atom": 19, "band_gap_eV": 0.0, "states_at_fermi_level_per_eV_per_atom": 0.13, "unenhanced_sommerfeld_coefficient_mJ_per_K2_per_mol_of_atoms": 0.32, "density_g_per_cm3": 4.79, "volume_Å3_per_atom": 30.86, "magnetic_order": "ferromagnetic", "kind_of_order_is_decided_in_this_method": true, "net_moment_μB_per_formula_unit": 9.0, "dimensions_of_bonding": 3, "is_polar": false, "nearest_neighbours_Å": {"Mn–Br": 2.61, "Ag–Br": 2.75, "Cs–Br": 3.77}, "neighbours": {"Cs1": "12 Br (6 at 3.77 and 6 at 3.79 Å) [CsBr₁₂ cuboctahedron]", "Cs2": "12 Br (9 at 3.79 and 3 at 3.82 Å) [CsBr₁₂ cuboctahedron]", "Ag": "6 Br at 2.75 Å [AgBr₆ octahedron]", "Mn": "6 Br (3 at 2.61 and 3 at 2.69 Å) [MnBr₆ octahedron]", "Br1": "2 Mn at 2.69 Å (180° apart) and 4 Cs (2 at 3.79 and 2 at 3.82 Å)", "Br2": "1 Mn at 2.61 Å, 1 Ag at 2.75 Å (Mn–Br–Ag 179°) and 4 Cs (1 at 3.77 and 3 at 3.79 Å)"}, "lowest_mixture_of_other_formulas": [{"formula": "CsMnBr3", "space_group": "P6_3/mmc", "share_of_atoms": 0.667, "formation_energy_eV_per_atom": -1.643, "structure_is_from": "the Materials Project"}, {"formula": "CsAgBr3", "space_group": "Pm-3m", "share_of_atoms": 0.333, "formation_energy_eV_per_atom": -1.103, "structure_is_from": "the Materials Project"}], "energy_above_that_mixture_meV_per_atom": 19}, "notes_on_the_results": {"notes": ["Through its 6 Br, Ag shares corners with 6 Mn. Through its 6 Br, Mn shares corners with 3 Ag and 3 Mn (Mn–Br–Mn 180°). That count leaves out Cs.", "Occupations of the d shells' natural orbitals, out of 1 for each spin, with U = 1.7 eV on Mn: Mn, majority 1.00 × 3, 0.96 × 2 and minority 0.11 × 2, 0.03 × 3.", "The electrons with a U may settle in several states, and this is the lowest that a search found in this cell.", "Its Fermi level lies about 0.5 eV below a gap of about 1.8 eV, with 1 hole between them for every 15 atoms.", "The crystal comes out as a metal with its U, which suits insulators: a U favours moments, and an order of charges or orbitals that would open a gap can be missed."]}, "run_times": {"relaxation_and_ground_state": ["The learned potential PET-OMat, first guess at the structure, which DFT may not use (15 atoms): 13 s on 4 vCPUs (AMD EPYC).", "r²SCAN+U+rVV10 single point, 4 runs (15 atoms, 18 k-points, spin-polarised): from 12 s (light settings) to 24 s on 4 vCPUs (Intel Xeon), summing to 75 s.", "r²SCAN+U+rVV10 single point, 14 runs (spin-polarised): from 6 s (15 atoms, 72 k-points, light settings) to 42 s (60 atoms, 25 k-points, light settings) on 16 vCPUs, summing to 4.9 min.", "r²SCAN+U+rVV10 search for the lowest filling of the orbitals, 2 runs (15 atoms, 9 k-points, spin-polarised, light settings): 30 to 31 s each on 4 vCPUs (Intel Xeon).", "r²SCAN+U+rVV10 relaxation, 2 runs (spin-polarised): 15 s (15 atoms, 100 k-points, 5 steps) and 37 s (30 atoms, 50 k-points, 4 steps) on 16 vCPUs.", "r²SCAN+U+rVV10 single point with band energies, 3 runs (15 atoms, 243 k-points, spin-polarised): from 26 s (bands at 38 k-points) to 63 s (bands at 84 k-points) on 16 vCPUs, summing to 1.9 min.", "Together these used 2.2 vCPU-hours."]}}